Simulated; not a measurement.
{"formula": "V6PtIn", "space_group": "Pm-3", "property": "magnetic moments under pressure", "method": {"name": "r²SCAN, from cells of slightly less and more volume with the shape and atoms relaxed, at 0 K", "program": "dft", "known_error": "In our tests of r²SCAN on three strongly magnetic metals, the net moment's fall with pressure was within 12% of the measured one in two of them, but three times too small in YFe₂, and in 29 crystals whose d ln m/d ln V was 1 or more, another meta-GGA found no magnetic order in half, and typically differed by a factor of two in the rest."}, "notes": ["The values leave out spin–orbit coupling.", "The remaining notes are on the crystal's structure and ground state.", "r²SCAN can give a metal moments that are too large, or that the real one lacks, and can choose the wrong order."], "caution": "The crystal's structure or ground state is in some doubt; see the notes after the results.", "values": {"log_moment_slope_with_log_volume": 5.52, "hydrostatic_bulk_modulus_GPa": 151}, "structure": {"cell": {"a": 4.887}, "sites": [["V", "6f", 0.2407, 0, 0.5], ["Pt", "1a", 0, 0, 0], ["In", "1b", 0.5, 0.5, 0.5]], "relaxed_in": "r²SCAN", "starting_structure": "a guess, made by putting other elements into a known structure and scaling its cell"}, "ground_state": {"method": "r²SCAN", "program": "dft", "energy_above_hull_meV_per_atom": 100, "magnetic_order": "antiferromagnetic"}, "notes_on_the_results": {"notes": ["With 2% less and more volume (steps of 0.02 in ln V), and the shape and atoms relaxed, in the same magnetic order, the pressure changes by +3.18 and −2.87 GPa, which is a bulk modulus of 151 GPa.", "The integral of the spin density's size, which is 0.84 μB per atom, changes by −11.40% when squeezed and by +10.66% when stretched, so d ln m/d ln V is 5.52.", "The remaining notes are on the crystal's structure and ground state.", "In its magnetic order, a distortion strains the crystal by up to 0.6% and shifts atoms by up to 0.01 Å, which is averaged out in the structure that is given."]}, "run_times": {"this_property": ["r²SCAN relaxation in a fixed cell, 5 runs (8 atoms, 686 k-points, spin-polarised): from 11 s (1 step) to 69 s (3 steps) on 16 vCPUs, summing to 3.2 min."]}}